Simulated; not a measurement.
{"formula": "Rb2Li14Hf3O14", "space_group": "Immm", "property": "electric field gradients and quadrupole couplings", "method": {"name": "r²SCAN", "program": "dft", "known_error": "In our tests on 74 crystals, 83 quadrupole couplings of various elements lay typically 10% from the measured ones, and within 25% four times in five, though small ones can be far off."}, "notes": ["The gradients are for atoms at rest. Vzz is the tensor's principal value of largest size. A coupling is the size of eQVzz/h, for the isotope's tabulated quadrupole moment Q (Stone, IAEA, INDC(NDS)-0833, 2021). A site's number counts its element's sites in the structure's order.", "Spin–orbit coupling is left out, which can move the gradients at and beside Hf. In our tests it moved some heavy elements' by next to nothing, and Bi's in Bi₂Se₃ by over half.", "The remaining notes are on the crystal's structure and ground state.", "The gap in r²SCAN is typically 20 to 30% too narrow, by our tests."], "caution": "Some of these results are doubtful; see the notes after them.", "structure": {"cell": {"a": 7.253, "b": 7.749, "c": 12.483}, "sites": [["Rb", "4e", 0.2719, 0, 0], ["Li", "4g", 0, 0.3445, 0], ["Li", "8l", 0, 0.3575, 0.2698], ["Li", "16o", 0.2272, 0.3412, 0.1357], ["Hf", "2c", 0.5, 0.5, 0], ["Hf", "4i", 0, 0, 0.2298], ["O", "4f", 0.2133, 0.5, 0], ["O", "8l", 0, 0.1787, 0.3727], ["O", "8l", 0, 0.2089, 0.1315], ["O", "8m", 0.2849, 0, 0.2461]], "relaxed_in": "r²SCAN", "starting_structure": "a guess, made by putting other elements into another crystal's structure, and relaxing or resizing it with learned potentials"}, "values": {"sites": {"Rb": {"Vzz_1e21_V_per_m2": -5.54, "asymmetry": 0.03, "isotope": "87Rb", "quadrupole_coupling_size_MHz": 17.9, "highest_NQR_line_MHz": 8.94}, "Li1": {"Vzz_1e21_V_per_m2": 0.083, "asymmetry": 0.4, "Vzz_axis": "along a", "isotope": "7Li", "quadrupole_coupling_size_MHz": 0.081, "highest_NQR_line_MHz": 0.041}, "Li2": {"Vzz_1e21_V_per_m2": 0.19, "asymmetry": 0.09, "Vzz_axis": "towards a neighbouring O", "isotope": "7Li", "quadrupole_coupling_size_MHz": 0.183, "highest_NQR_line_MHz": 0.092}, "Li3": {"Vzz_1e21_V_per_m2": -0.149, "asymmetry": 0.94, "Vzz_axis": "towards a neighbouring O", "isotope": "7Li", "quadrupole_coupling_size_MHz": 0.144, "highest_NQR_line_MHz": 0.082}, "Hf1": {"Vzz_1e21_V_per_m2": 18.1, "asymmetry": 0.11, "isotope": "177Hf", "quadrupole_coupling_size_MHz": 1475, "highest_NQR_line_MHz": 316}, "Hf2": {"Vzz_1e21_V_per_m2": 19.6, "asymmetry": 0.88, "isotope": "177Hf", "quadrupole_coupling_size_MHz": 1600, "highest_NQR_line_MHz": 315}, "O1": {"Vzz_1e21_V_per_m2": -1.72, "asymmetry": 0.72, "isotope": "17O", "quadrupole_coupling_size_MHz": 1.07, "highest_NQR_line_MHz": 0.295}, "O2": {"Vzz_1e21_V_per_m2": 1.49, "asymmetry": 0.45, "isotope": "17O", "quadrupole_coupling_size_MHz": 0.922, "highest_NQR_line_MHz": 0.267}, "O3": {"Vzz_1e21_V_per_m2": 1.07, "asymmetry": 0.0, "isotope": "17O", "quadrupole_coupling_size_MHz": 0.664, "highest_NQR_line_MHz": 0.199}, "O4": {"Vzz_1e21_V_per_m2": -1.02, "asymmetry": 0.19, "isotope": "17O", "quadrupole_coupling_size_MHz": 0.63, "highest_NQR_line_MHz": 0.188}}}, "ground_state": {"method": "r²SCAN", "program": "dft", "energy_above_hull_meV_per_atom": 0, "magnetic_order": "none"}, "notes_on_the_results": {"notes": ["Where the asymmetry is near 1, Vzz's sign and axis say little."]}, "run_times": {"this_property": ["r²SCAN single point with electric field gradients (33 atoms, 5×5×5 k-mesh): 5 s on 16 vCPUs (AMD EPYC)."]}}